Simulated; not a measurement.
{"title": "A matched pair for the selective deposition of Ru: Ru(C₆H₆)(chd), with no inhibitor, on Ru(0001) and on SiO₂", "precursor": "Ru(C₆H₆)(chd) [(benzene)(1,3-cyclohexadiene)ruthenium]", "co-reactant": "H₂ [hydrogen]", "series": ["Selective deposition: Ru(C₆H₆)(chd) [(benzene)(1,3-cyclohexadiene)ruthenium], with no inhibitor, on two surfaces. The first is each member in turn, and the second is amorphous SiO₂ with 4.1 OH per nm²", "Selective deposition: each precursor, with no inhibitor, on two surfaces. The first is bare Ru(0001), and the second is amorphous SiO₂ with 4.1 OH per nm²", "Selective deposition: Ru(C₆H₆)(chd) [(benzene)(1,3-cyclohexadiene)ruthenium], with no inhibitor, on two surfaces. The first is bare Ru(0001), and the second is each member in turn"], "method": "Plane-wave PAW DFT, on periodic slabs. Learned potentials quenched any glass and proposed the poses and paths, and r²SCAN+rVV10 refined the lowest, so it gives the structures, bond lengths and charges. The other functionals' energies are single points on those structures, with hybrids only where the slab has a gap. A lower pose or path may exist, and only a few sorts of first reaction were searched.", "known_errors": "Such calculations failed our test of whether they predict a measured selectivity. A kinetic rule, which we fixed beforehand, turned their energies into a call of growth on one surface, on the other, or with no selectivity. It was right for 22 of 50 published cases (44%), where always saying “no selectivity” is right for 25. Of the 25 selective cases it got 6 and had 3 backwards, and it called 9 of the other 25 selective. Where all the functionals agreed it was right for 19 of 38. On 24 further cases it got 11, as does that same guess. This tests the slabs, the energies and that rule together, and says nothing of any one energy's accuracy. The simpler comparisons of rates that are given here weren't tested themselves, and neither they nor the methods' agreement should be read as a forecast of whether or where a film grows. Each surface is one small, ideal patch, which is taken to stay as it is. A rate is that of the most reactive site that was found, however scarce, so a face with few such sites can seem as reactive as one with many. Steps, grain boundaries, dirt, later reactions, the precursor's decomposition in the gas and the growth of nuclei are left out, so a ratio of first steps' rates isn't a film's selectivity. This method's transition states missed our check against measurements: r²SCAN+rVV10 put 18 of 19, mostly of small molecules on silicon and metals, lower against the gas than experiments do, and was off by 0.38 eV on average (76% of their mean size, or 3.7 decades in a rate at 250 °C), and rev-vdW-DF2 by 0.30 eV (59%). A second check judged r²SCAN+rVV10's mean errors by pass marks that we fixed beforehand. Its measurements are mostly of small molecules, and its desorptions mostly of weakly bound ones, near 200 K. The 55 free-energy barriers to desorption from metals were 22% off, mostly too high, which passes, but is no better than guessing one value for all (rev-vdW-DF2 was 30% off, mostly too low, and misses). Without Au and Ag r²SCAN+rVV10's error is 32%, which would miss. The 31 on bare oxides and graphite were 18% off, which passes (rev-vdW-DF2 was 29% off, and misses). The 20 prefactors of desorption were 1.5 decades off, mostly too high, which only just passes, but is no better than guessing one value for all. The 16 free-energy barriers to a first reaction on metals were 26% off, mostly too low, which misses (rev-vdW-DF2 was 26% off, mostly too low, and misses). The 14 free-energy barriers to a layer's decomposition on metals were 51% off, mostly too high, which misses, and is no better than guessing one value for all (rev-vdW-DF2 was 50% off, and misses). The worst was four times too high, in a perfect layer that left its fragments no free site, and 3 more layers gave no value. The 10 chances that a precursor reacts at a collision were 4.2 decades off, too high in 8, which misses, and is no better than guessing one value for all (rev-vdW-DF2 was 4.0 decades off, too high in 8, and misses). About half of those references are our estimates from the dose that saturates a face, whereas the calculation is for its best site. The 12 chances that H₂ or CH₄ reacts at a collision with a metal were 1.6 decades off, too high in 12, which passes (rev-vdW-DF2 was 1.0 decades off, too high in 10, and passes). The 43 full layers' densities were 27% off, which misses. On metals the outcome was right for 42 of 43 molecules that react on heating, and 18 of 27 that leave whole, which misses. Another 5 of its slowest cases hadn't ended. No rate was checked for a precursor of Mo, Ru or Hf, on a native oxide, or for any precursor on a layer. The SiO₂ slab isn't in its lowest form. The values here count from the slab as it was prepared, unless they say otherwise.", "definitions": "Energies are electronic ones, in eV, with no zero-point term. A binding energy, a top and a reaction energy count from the surface and the molecule apart, and are negative where they lie lower. A reaction's top is its highest saddle, or what stands in for one, and its products may lie higher still. Its barrier is that top above the whole molecule's bound state, as it's given. No barrier was searched between that state and the gas or a path's start, so the desorption barrier is taken as the binding's size. A reaction's values are those of the site where its path was followed, and its product may lie lower at another. A table of the fastest reaction's rates takes each method's own fastest at each temperature. A star marks what is bound to the surface, and ·H a molecule or ligand that has taken up a hydrogen.", "rates": {"about": "Rates are by transition-state theory, from each named method's energies on r²SCAN+rVV10's structures, with a value for each temperature. The spread is the range of the methods' logarithms. rev-vdW-DF2 and optB88-vdW are close kin, so their agreement shows little. Gases are ideal, with their translation, rigid rotation, symmetry number and spin. Calculated vibrations are r²SCAN+rVV10's harmonic ones, of the whole molecule and of the surface's light atoms that it engages. A small imaginary one counts as real, and any under 50 cm⁻¹ is raised to that. Estimated vibrations come from a rule of ours, which turns a gas's rigid motions into soft vibrations and is fitted to calculated ones, so their prefactors are only typical ones. On 919 calculated states, most of them outside that fit, it misses the free energy's thermal part by 12% on average (about 13-fold in a rate at 280 °C), and by far more with bulky ligands, so it's shifted to match a like calculated state where there is one. Where H₂ meets a precursor's fragment, the estimate for a top or an added product is instead the median of the like calculated ones, which misses those by 7% on average. Every site is taken to cover 0.2 nm², to match the calculated one, to ignore its neighbours and to trap each molecule that strikes it while it's empty. Desorption follows from that by detailed balance. “At once” marks a constant over kT/h, about 10¹³ s⁻¹, where this theory fails and no spread is given. A reaction's rate is how fast an unreacted site is converted for good, if that were its only reaction. A product can fall back until its by-product leaves, or until a further step uses it up, which is assumed to take a second. Only the time that a site spends unreacted is counted, so a rate can exceed that step's. An H atom that splits off an arriving molecule on a metal is assumed not to return. The rate includes the wait for a molecule, so it can't exceed the collisions, and methods that all reach that limit may still differ on the barrier. Tunnelling, other conformers and a weakly bound molecule's free gliding are left out, so the spread isn't the whole error. These are single steps on an ideal face, and not rates of growth.", "celsius": [150, 250, 350], "pressures_Pa": {"precursor": 10, "co-reactant": 100}}, "surfaces": {"Ru(0001)": {"is": "bare Ru(0001)", "work_function_eV": {"r²SCAN+rVV10": 5.15}}, "SiO₂": {"is": "amorphous SiO₂ with 4.1 OH per nm²", "note": "This is one patch of 1.5 nm² of one glass, whose sites differ from each other and from other patches'. It has strained small rings, and hollows about 5 Å deep.", "slab's_band_edges_from_the_vacuum_eV": {"r²SCAN+rVV10": {"highest_filled": -8.15, "lowest_empty": -1.93}, "HSE06-D3(BJ)": {"highest_filled": -9.09, "lowest_empty": -1.75}}}}, "precursor_on_the_clean_surfaces": {"Ru(0001)": {"cell": "1.01 nm², 64 atoms before the gas, 3×3 k-points and 510 eV", "doubts": ["Some of these results are doubtful; see the notes after them."], "whole_molecule": {"held_by": "3 bonds between its Ru and the face's Ru and 8 bonds between its C and the face's Ru", "shortest_distances_Å": {"its Ru to the face's Ru": 2.24, "its C to the face's Ru": 2.18}, "its_most_stretched_bond": "Ru–C, by 113%", "bader_charge_of_the_bound_molecule_e": -0.78, "binding_energy_eV": {"r²SCAN+rVV10": -4.02, "rev-vdW-DF2": -3.43, "optB88-vdW": -3.23, "spread": "0.79 eV (20%)"}, "vibrations": "calculated", "desorption": {"log10_prefactor_per_second_at_250_C": 19.8, "log10_rate_constant_per_second": {"r²SCAN+rVV10": [-29.0, -19.7, -13.3], "rev-vdW-DF2": [-21.9, -13.9, -8.5], "optB88-vdW": [-19.6, -12.0, -6.9], "spread": [9.4, 7.7, 6.4]}}}, "fastest_reaction_by_r²SCAN+rVV10_at_250_C": {"equation": "Ru(C₆H₆)(chd) → C₁₂H₁₃Ru* + H*, by C–H scission", "doubts": ["Its top is the highest structure on the lowest way through all that DFT's search calculated, and may be no true saddle.", "Some of these results are doubtful; see the notes after them."], "sort": "scission of one of its C–H bonds", "lengths_at_its_top_Å": {"C–H, parting": 1.62}, "bader_charge_of_the_gas's_atoms_at_its_end_e": -1.18, "barrier_eV": {"r²SCAN+rVV10": 0.5, "rev-vdW-DF2": 0.48, "optB88-vdW": 0.54, "spread": "0.06 eV (12%)"}, "reaction_energy_eV": {"r²SCAN+rVV10": -4.11, "rev-vdW-DF2": -3.49, "optB88-vdW": -3.22, "spread": "0.89 eV (22%)"}, "vibrations": "calculated", "log10_prefactor_per_second_at_250_C": 13.5, "notes_on_the_results": {"doubts": ["An approximate top stands in for its transition state, so its rate is rough. By r²SCAN+rVV10 at 250 °C its H could return within a second, so its rate holds only if that H is carried off.", "On its path the molecule comes near its periodic image, so the values include that contact."]}}, "log10_rate_of_the_fastest_reaction_per_site_per_second": {"r²SCAN+rVV10": [4.2, 4.2, 4.1], "rev-vdW-DF2": [4.2, 4.2, 4.1], "optB88-vdW": [4.2, 4.2, 4.1], "spread": [0.0, 0.0, 0.0]}, "other_reactions": [{"equation": "Ru(C₆H₆)(chd) → Ru(chd)* + C₆H₆*", "doubts": ["Some of these results are doubtful; see the notes after them."], "r²SCAN+rVV10": {"reaction_energy_eV": -4.12}, "notes_on_the_results": {"doubts": ["At 250 °C its product mostly falls back.", "One of its bonds parts where no saddle was located, so its saddle is that of another stage.", "On its path the molecule comes near its periodic image, so the values include that contact."]}}], "notes_on_the_results": {"doubts": ["The bound molecule comes within 2.1 Å of its periodic image, so its energy includes that contact.", "The bound molecule has a bond far longer than in the gas (Ru–C, by 113%), so it's only loosely called whole. Its binding, and the barriers that count from it, are those of a molecule that has already opened or partly come apart."]}}, "SiO₂": {"cell": "1.45 nm², 101 atoms before the gas, 1×1 k-points and 540 eV", "whole_molecule": {"held_by": "no bond or hydrogen bond, going by distances", "shortest_distances_Å": {"its C to the face's H": 2.11}, "bader_charge_of_the_bound_molecule_e": 0.08, "binding_energy_eV": {"r²SCAN+rVV10": -1.08, "rev-vdW-DF2": -0.96, "optB88-vdW": -1.28, "HSE06-D3(BJ)": -1.19, "ωB97M-V": -1.16, "spread": "0.32 eV (30%)"}, "vibrations": "calculated", "desorption": {"log10_prefactor_per_second_at_250_C": 17.9, "log10_rate_constant_per_second": {"r²SCAN+rVV10": [6.6, 8.8, 10.2], "rev-vdW-DF2": [8.0, 9.9, 11.2], "optB88-vdW": [4.2, 6.8, 8.6], "HSE06-D3(BJ)": [5.3, 7.7, 9.3], "ωB97M-V": [5.6, 8.0, 9.6], "spread": [3.8, 3.1, 2.6]}}}, "fastest_reaction_by_r²SCAN+rVV10_at_250_C": {"equation": "O–H* + Ru(C₆H₆)(chd) → O–Ru(C₆H₆)(chd·H)*", "doubts": ["Its top is the highest structure on the lowest way through all that DFT's search calculated, and may be no true saddle.", "Some of these results are doubtful; see the notes after them."], "sort": "addition of the face's O–H to its chd ligand and its Ru", "lengths_at_its_top_Å": {"O–H, parting": 1.34, "H–C, forming": 1.45, "Ru–O, forming": 3.23}, "bader_charge_of_the_gas's_atoms_at_its_end_e": 0.79, "barrier_eV": {"r²SCAN+rVV10": 0.31, "rev-vdW-DF2": 0.26, "optB88-vdW": 0.26, "HSE06-D3(BJ)": 0.36, "ωB97M-V": 0.37, "spread": "0.11 eV (35%)"}, "reaction_energy_eV": {"r²SCAN+rVV10": -1.37, "rev-vdW-DF2": -1.22, "optB88-vdW": -1.64, "HSE06-D3(BJ)": -1.33, "ωB97M-V": -1.46, "spread": "0.42 eV (31%)"}, "vibrations": "calculated", "log10_prefactor_per_second_at_250_C": 12.4, "notes_on_the_results": {"doubts": ["An approximate top stands in for its transition state, so its rate is rough. By r²SCAN+rVV10 at 250 °C its product mostly falls back, so its rate rests on the assumed further step, and would be higher if that is quicker."]}}, "log10_rate_of_the_fastest_reaction_per_site_per_second": {"r²SCAN+rVV10": [0.0, -3.0, -4.9], "rev-vdW-DF2": [-1.8, -4.4, -6.1], "optB88-vdW": [2.8, -0.4, -2.7], "HSE06-D3(BJ)": [-0.6, -3.3, -5.2], "ωB97M-V": [1.1, -2.0, -4.2], "spread": [4.6, 4.0, 3.4]}, "other_reactions": [{"equation": "O–H* + Ru(C₆H₆)(chd) → O–Ru(chd)(C₆H₆·H)*", "doubts": ["Some of these results are doubtful; see the notes after them."], "r²SCAN+rVV10": {"reaction_energy_eV": -0.51}, "notes_on_the_results": {"doubts": ["At 250 °C its product mostly falls back.", "Another proposed path, which might be lower, came to nothing in DFT.", "A path with a saddle 0.33 eV lower was passed over, for its poorer product or its other stages.", "Its reaction energy is that of a lower form of the product, to which no way was calculated."]}}, {"equation": "Ru(C₆H₆)(chd) → Ru(C₆H₆)* + chd, with further changes of bonds", "doubts": ["Its rate, and any one energy for its whole equation, let the by-product leave as the product takes its settled form, which has more bonds to the face. No barrier to that was searched for, so the rate is an upper limit."], "r²SCAN+rVV10": {"reaction_energy_with_the_by_product_in_the_gas_eV": 1.05}, "notes_on_the_results": {"doubts": ["Bonds other than its own changed too, and the energies include that."]}}]}}, "co_reactant_on_the_clean_surface": {"Ru(0001)": {"cell": "1.01 nm², 64 atoms before the gas, 3×3 k-points and 510 eV", "doubts": ["Some of these results are doubtful; see the notes after them."], "whole_molecule": {"held_by": "2 bonds between its H and the face's Ru", "shortest_distances_Å": {"its H to the face's Ru": 1.7}, "its_most_stretched_bond": "H–H, by 28%", "bader_charge_of_the_bound_molecule_e": -0.07, "binding_energy_eV": {"r²SCAN+rVV10": -0.68, "rev-vdW-DF2": -0.51, "optB88-vdW": -0.43, "spread": "0.25 eV (37%)"}, "vibrations": "calculated", "desorption": {"log10_prefactor_per_second_at_250_C": 14.7, "log10_rate_constant_per_second": {"r²SCAN+rVV10": [7.1, 8.5, 9.5], "rev-vdW-DF2": [9.1, 10.2, 10.9], "optB88-vdW": [10.1, 11.0, 11.6], "spread": [3.0, 2.5, 2.1]}}}, "fastest_reaction_by_r²SCAN+rVV10_at_250_C": {"equation": "H₂ → H* + H*", "doubts": ["Some of these results are doubtful; see the notes after them."], "sort": "scission of its H–H bond", "lengths_at_its_top_Å": {"H–H, parting": 1.17}, "bader_charge_of_the_gas's_atoms_at_its_end_e": -0.56, "barrier_eV": {"r²SCAN+rVV10": 0.02, "rev-vdW-DF2": 0.03, "optB88-vdW": 0.04, "spread": "0.02 eV"}, "top_eV": {"r²SCAN+rVV10": -0.66, "rev-vdW-DF2": -0.48, "optB88-vdW": -0.38, "spread": "0.28 eV (42%)"}, "reaction_energy_eV": {"r²SCAN+rVV10": -1.38, "rev-vdW-DF2": -1.17, "optB88-vdW": -1.04, "spread": "0.34 eV (25%)"}, "vibrations": "calculated", "notes_on_the_results": {"doubts": ["By r²SCAN+rVV10 at 250 °C its H could return within a second, so its rate holds only if that H is carried off."]}}, "log10_rate_of_the_fastest_reaction_per_site_per_second": {"r²SCAN+rVV10": [6.3, 6.2, 6.2], "rev-vdW-DF2": [6.3, 6.2, 6.2], "optB88-vdW": [6.3, 6.2, 6.2], "spread": [0.0, 0.0, 0.0]}, "notes_on_the_results": {"doubts": ["The bound molecule has a bond far longer than in the gas (H–H, by 28%), so it's only loosely called whole."]}}}, "comparison": {"about": "These are calculated steps on ideal slabs, and no forecast of whether or where a film grows, even where the methods agree. A rule that we built on such steps called 22 of 50 published cases of selective deposition rightly (44%), where always saying “no selectivity” gets 25. What follows comes from the same states as the rates above. The precursor's uptake is how often an empty site gains it for at least a second. Where the bound molecule stays that long, every collision is assumed to count, less any that a calculated saddle before that state turns back. Otherwise it's the collisions times the chance of its likeliest reaction that leaves its central atom there. It has a range where a product can fall back or carry that atom off, or where the whole molecule, if it ignored its neighbours, would fill most sites but leaves within a second, as the further step that uses that state up takes a second or no time. Where r²SCAN+rVV10 has a by-product leave within that second, its calculated exit is the further step, and gives no range.", "log10_of_the_precursor's_uptake_on_Ru(0001)_over_that_on_SiO₂": {"r²SCAN+rVV10": ["0.0 to 4.2", "0.0 to 7.1", "0.1 to 9.0"], "rev-vdW-DF2": ["0.0 to 6.0", "0.0 to 8.6", "0.3 to 10.3"], "optB88-vdW": ["0.0 to 1.1", "0.0 to 4.5", "0.0 to 6.9"], "spread": [4.9, 4.1, 3.4]}, "at_250_C": "By r²SCAN+rVV10, on Ru(0001) the precursor binds by 4.0 eV and stays, and is assumed to be taken up at every collision, which is an upper limit, as any barrier on its way in is left out. On Ru(0001) its bound state already has a bond far longer than in the gas, and so is partly reacted. On SiO₂ the precursor is taken up by reacting (O–H* + Ru(C₆H₆)(chd) → O–Ru(C₆H₆)(chd·H)*), at very roughly 10^-3 s⁻¹, or at very roughly 10^4 s⁻¹ if that product, which can fall back, is used up at once. On SiO₂ the top is approximate, so the rate is rough. On SiO₂ that reaction may have an easier way than the one that is given, so the rate may be too low. Its calculated uptake is left undecided between the two by all 3 methods."}}